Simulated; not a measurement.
{"material": "amorphous As₁₃Ge₁₀Te₇₇", "nominal_atomic_percent": {"As": 13.0, "Ge": 10.0, "Te": 77.0}, "how_its_cells_were_made": "A learned potential (a NEP) cooled 6 melts of about 100 atoms (starting temperature 1200 K) at 0.7 K/ps, under 0.3 GPa, and another, PET-MAD, annealed them. VASP, in r²SCAN+rVV10 without spin, then relaxed each glass's atoms and volume at 0 K. The melts were cooled under a load, which was chosen to bring six trial glasses near their measured densities. So fast a quench leaves more disorder than a real glass has, and the composition may really crystallise or unmix.", "cell": "Number 1 of 6. One cell's values scatter about the glass's.", "atoms_in_the_cell": {"As": 12, "Ge": 10, "Te": 75}, "structure": {"method": "A learned potential's quench, last relaxed in r²SCAN+rVV10 by our DFT code.", "cubic_cell_side_angstrom": 14.935, "positions_angstrom": {"As": [[10.93, 4.92, 3.97], [7.54, 8.27, 0.69], [13.74, 13.26, 12.16], [7.43, 1.88, 14.13], [3.24, 6.49, 5.02], [14.44, 9.63, 2.67], [11.45, 7.71, 1.33], [4.13, 3.74, 13.93], [8.4, 13.68, 1.14], [12.73, 9.83, 0.9], [10.42, 2.7, 5.06], [8.74, 5.83, 4.67]], "Ge": [[0.47, 8.38, 6.11], [12.42, 6.13, 7.03], [10.35, 12.82, 8.43], [5.24, 12.61, 5.28], [2.22, 3.4, 2.34], [12.11, 0.07, 6.64], [1.48, 1.45, 5.24], [0.09, 7.69, 9.29], [0.31, 11.41, 12.93], [5.3, 0.08, 8.32]], "Te": [[14.01, 9.17, 12.47], [13.56, 13.8, 0.61], [5.96, 9.25, 12.52], [9.51, 0.26, 14.16], [0.32, 10.02, 8.16], [4.41, 7.87, 8.8], [4.86, 6.02, 12.88], [2.53, 11.33, 11.5], [11.96, 11.44, 11.53], [12.23, 3.5, 14.91], [13.72, 2.02, 12.72], [7.66, 11.92, 4.64], [0.87, 11.75, 0.51], [10.01, 4.8, 1.51], [2.6, 9.01, 4.73], [1.81, 4.36, 14.92], [2.86, 1.23, 8.66], [4.18, 11.22, 7.23], [12.89, 12.72, 7.7], [1.1, 12.33, 4.3], [10.42, 7.53, 13.84], [12.05, 12.09, 4.39], [9.32, 8.4, 2.73], [7.44, 11.55, 14.86], [8.04, 5.29, 8.6], [8.09, 2.78, 2.0], [0.58, 7.67, 1.28], [13.17, 1.77, 8.34], [12.6, 5.87, 13.43], [7.98, 3.43, 5.8], [0.31, 4.84, 3.44], [3.24, 2.94, 6.53], [0.1, 1.16, 0.18], [8.09, 11.02, 11.98], [1.99, 0.82, 2.74], [2.38, 14.15, 11.59], [7.7, 9.59, 9.27], [1.52, 14.07, 6.46], [12.43, 7.39, 9.51], [5.67, 12.56, 9.15], [13.23, 8.2, 4.61], [2.63, 9.3, 0.16], [4.32, 14.71, 14.74], [14.18, 2.93, 5.16], [10.25, 1.18, 2.88], [1.36, 7.63, 11.57], [11.71, 4.65, 10.7], [11.21, 3.75, 8.01], [3.37, 5.68, 10.2], [10.2, 2.23, 11.4], [5.99, 3.67, 9.73], [3.66, 12.35, 3.18], [8.56, 7.25, 10.57], [0.12, 13.81, 9.9], [4.61, 3.45, 3.24], [10.1, 13.53, 10.91], [6.75, 9.33, 4.73], [6.71, 5.77, 0.28], [9.84, 7.16, 6.65], [9.52, 14.69, 6.78], [4.89, 6.22, 2.9], [0.91, 6.09, 7.38], [5.63, 0.22, 5.73], [7.35, 1.2, 9.67], [8.58, 3.91, 12.94], [4.67, 11.53, 13.61], [5.33, 6.55, 6.59], [9.95, 10.34, 7.78], [11.1, 11.66, 1.84], [5.48, 9.26, 2.23], [5.9, 0.36, 12.3], [12.95, 14.86, 4.14], [3.18, 2.51, 11.77], [6.17, 14.88, 1.87], [0.63, 3.59, 11.31]]}}, "density": {"method": "The volume that VASP's r²SCAN+rVV10 gave after the learned potential's quench.", "known_error": "It was about 4% under the measured density in 32 chalcogenide glasses and films.", "g_per_cm3": 5.58}, "thermal_conductivity": {"method": "Calculated by the harmonic theory of Allen and Feldman, in r²SCAN+rVV10 without spin, by our plane-wave PAW DFT code. That relaxed the cell's atoms again at its volume, to 0.003 eV/Å, and found its force constants by perturbation theory, at 300 eV and Γ. They were interpolated to 4×4×4 wavevectors, with the long-ranged forces of the Born charges. A mode's diffusivity sums its couplings to the others by the heat flux, and we gave that sum's delta function a Gaussian's standard deviation of 0.29 meV, which is four spacings of the lower half of the modes. The modes have Bose–Einstein statistics, and the structure is frozen at every temperature. Anharmonicity, the long free paths of sound waves, any electrons' heat and a film's interfaces are left out.", "known_error": "It usually reads low, and it failed its check on changes. For about 35 chalcogenide glasses and films at room temperature, it gave a median of about 0.75 of the measured value, and 0.6 to 1.15 for eight in ten. Most bulk selenides read about 0.7, as did Ge₂Sb₂Te₅, the best-measured film, while one laboratory's films and two Te-rich glasses mostly read high. It followed the changes among bulk Ge–Ga–Se glasses, but among like tellurides it did worse than assuming none. Other temperatures are unchecked, and many such glasses soften or crystallise below 600 K.", "at_300_k_w_per_m_k": 0.134, "along_x_y_and_z_at_300_k_w_per_m_k": [0.122, 0.14, 0.139], "by_temperature_w_per_m_k": {"100 K": 0.127, "150 K": 0.131, "200 K": 0.133, "250 K": 0.133, "300 K": 0.134, "400 K": 0.134, "500 K": 0.134, "600 K": 0.134}}, "dielectric_response": {"method": "Perturbation theory in r²SCAN+rVV10 by our DFT code, on one shifted k-point, with the ions' part from the harmonic modes at Γ. One soft mode can dominate that part in a cell.", "known_error": "These weren't checked against measurements, and defect levels in a quenched cell's gap can inflate them. In 99 chalcogenide cells the electronic constant was a median 6% above that of a method in VASP, and the static one 9%. In this cell, the program warned that the k-points may be too few for this response.", "electronic_dielectric_constant": 17.6, "static_dielectric_constant": 33.7, "mean_born_charges_e": {"As": 1.14, "Ge": 2.2, "Te": -0.48}}, "run_times": ["r²SCAN+rVV10 relaxation, perturbation theory with a field and Allen–Feldman sums in our DFT code (97 atoms): 1,190 s on 16 vCPUs (AMD EPYC)."]}